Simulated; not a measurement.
{"formula": "Cu2CdSnSe2S2", "space_group": "Fmm2", "property": "point defect", "of": {"defect": "S vacancy"}, "method": {"name": "DD-RSH-CAM supercell at one k-point, with the atoms held where r²SCAN left them after a search in PBEsol, and corrected for its size", "program": "VASP 6.6.1, with our DFT code for the band gap and the permittivities, and pydefect 0.10.1 for the correction", "known_error": "Seven anion vacancies' levels were 0.2 eV from measured ones on average."}, "notes": ["The remaining notes are on the crystal's structure and ground state.", "r²SCAN puts Cu's and Ag's filled d levels too high, so such a compound's gap is typically 0.6 to 1.1 eV too narrow, and can close."], "caution": "Some of these results are doubtful; see the notes after them.", "structure": {"cell": {"a": 8.08, "b": 8.071, "c": 11.194}, "sites": [["Cu", "8b", 0.25, 0.25, 0], ["Cd", "4a", 0, 0, 0.2282], ["Sn", "4a", 0, 0, 0.7345], ["Se", "8d", 0.2464, 0, 0.8776], ["S", "8c", 0, 0.2393, 0.5976]], "relaxed_in": "r²SCAN", "starting_structure": "a calculated one from the Open Quantum Materials Database"}, "values": {"host_band_gap_eV": 1.14, "stable_charges": [0], "further_charges_may_be_stable": true, "transition_levels": []}, "ground_state": {"method": "r²SCAN", "program": "our DFT code", "energy_above_hull_meV_per_atom": 20, "magnetic_order": "none"}, "notes_on_the_results": {"notes": ["Those differ slightly, which adds to the error of any difference between the runs, and can by itself fail a check.", "Charges from +2 to 0 were calculated, in a supercell of 48 atoms whose images lie 10.6 Å apart. There, at one mean-value k-point, away from Γ, VASP relaxed six defect structures with PBEsol, and then, with r²SCAN, the best at each charge that the defect held. A relaxation stops, often at its first step in the second functional, once it is predicted to gain under 4 meV more in the first or 8 meV in the second, and that gain is counted. One that runs out of steps may have up to 50 meV left. The size correction (after Kumagai and Oba) uses a static permittivity of 12.5 to 12.8 by axis, from our DFT code's perturbation theory with r²SCAN. That functional gives this crystal a direct gap of only 0.19 eV, so the permittivity is a rough one, from a coarse k-mesh that avoids the points of high symmetry.", "VASP then ran DD-RSH-CAM on one of the defect's structures and on the perfect cell, with the atoms held. Those are the states that were stable in r²SCAN or might become so, and the hybrid hasn't tested any other charge. The valence-band top is the perfect cell's highest level, moved by r²SCAN's step from its k-point to the true top, and the gap of 1.1 eV is DD-RSH-CAM's by our DFT code. These values leave out spin–orbit coupling, which narrows the ground state's gap by 0.02 eV. DD-RSH-CAM's share of exact exchange falls from 100% at short range to 9% at long range, which is the inverse of the crystal's electronic permittivity, and is half way between at 0.4 Å. In our tests DD-RSH-CAM gives Cu₂O its measured gap, but makes those of CuCl, CuBr and CuI 0.5 to 0.8 eV too wide.", "The defect is neutral at every Fermi level, with no level found in the gap. No positive state was found to be stable in the gap. No negative state was found to be stable in the gap.", "Counting from the valence-band top, the study from r²SCAN's energies, in HSE06's gap of 0.9 eV, has no level in the gap.", "At a charge of 0, its 2 nearest Cu (at first 2.30 Å away) move about 0.7 Å outwards, its nearest Sn (at first 2.47 Å away) moves about 0.5 Å inwards, and its nearest Cd (at first 2.56 Å away) moves about 0.3 Å inwards.", "No run was made at a negative charge, since the search stops where PBEsol shows no level of the defect's own for more electrons, so such a state isn't ruled out."]}, "run_times": {"this_property": ["Our DFT code, r²SCAN DFPT permittivity and Born charges with their ground state (8 atoms, 200 k-points, 10×10×10 k-mesh for the density and further k-points of its own for the field's response): 86 s on 16 vCPUs (AMD EPYC).", "Our DFT code, RPA@r²SCAN dielectric matrix at one q-point with its ground state (8 atoms, 4 k-points, 761 empty bands, 150 eV screening cutoff): 35 s on 16 vCPUs (AMD EPYC).", "Our DFT code, DD-RSH-CAM single point (8 atoms, 75 k-points): 86 s on 16 vCPUs (AMD EPYC).", "Our DFT code, DD-RSH-CAM's screened stand-in single point with band energies (8 atoms, 75 k-points, bands at 2 k-points): 78 s on 16 vCPUs (AMD EPYC).", "Our DFT code, r²SCAN single point (8 atoms, 4×4×4 k-mesh): 8 s on 4 vCPUs (AMD EPYC).", "Our DFT code, HSE06 single point with band energies, 2 runs (8 atoms, 75 k-points): 71 s (bands at 2 k-points) and 96 s (bands at 4 k-points) on 16 vCPUs (AMD EPYC).", "Our DFT code, HSE06 single point (8 atoms, 75 k-points): 55 s on 16 vCPUs (AMD EPYC).", "Our DFT code, r²SCAN single point with band energies (8 atoms, 5×5×5 k-mesh, bands at 4 k-points): 13 s on 4 vCPUs (AMD EPYC).", "Our DFT code, r²SCAN DFPT permittivity and Born charges with their ground state (8 atoms, 4×4×4 k-mesh): 3.3 min on 16 vCPUs (AMD EPYC).", "Our DFT code, r²SCAN DFPT Γ-point phonons with their ground state (8 atoms, 4×4×4 k-mesh): 11 min on 16 vCPUs (AMD EPYC).", "pydefect, finite-size charge corrections, 3 runs: 2 to 3 s each on 4 vCPUs (AMD EPYC), summing to 7 s.", "Its runs, timed or not, include those on the perfect crystal, and the semilocal search for the defect's structures."]}}